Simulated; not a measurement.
{"material": "amorphous SiO₂/largely crystalline HfO₂ with an oxide layer of 50% P and 50% Zr", "family": "dipole layers between amorphous silica and largely crystalline hafnia", "design": {"dopant": "Zr", "codopant": "P", "share": 50}, "added_cations_1e14_per_cm2": {"P": 3.63, "Zr": 3.63}, "method": "Learned potentials made this structure. NEP89 quenched the two films, and PET-MAD relaxed them, and then, with every mass set to 25 u, melted the middle of the stack at 5000 K, held it at 3200 K for 4.5 ps, cooled it to 1400 K in 9 ps and then to 100 K, and relaxed it. r²SCAN at 500 eV (PAW, Γ point, dipole correction) then relaxed it for up to 12 steps, towards 0.12 eV/Å. Atoms tagged 0 stayed where the potentials put them, and those tagged 2 moved as one body. The undoped stacks' and crystalline oxides' values were calculated beforehand in the DFT code, with the same PAW files. A threshold shift is the vacuum step of a blank, which is the same stack with a layer of HfO₂, less this stack's. In trials with P alone, no chain of bonds joined the silica to the hafnia in 3 of 16 cells. The shift of such a cell is that of two separate faces with the oxide between them, and not of a bonded gate stack.", "check_against_measurements": "This method missed its check: for six elements, differences between mean shifts were 0.32 V off, where 0.25 was allowed and predicting no change gives 0.44. That supports a large change's direction, and not its size. The other quantities are unchecked. No measured shift was compared for P. No measured shift was compared for Zr.", "limits": "There is no silicon channel, gate metal or fixed charge, and the layer was put at the interface by hand. The potentials have no explicit long-range electrostatics. PET-MAD's energies favour large dipoles more than r²SCAN's do, so it probably exaggerates differences between layers. The slab's free faces can set its gap. The melt's height is fixed by an assumed volume for each oxide, which the added thickness mostly repeats.", "note": "This is one small glass. Its step scatters from glass to glass by 0.6 to 1.2 V, depending on the layer, so only the mean of many is a prediction. A state's shares are as the DFT code divides it among the atoms, and another division would give other shares.", "zero_of_the_shifts": "The blank only adds HfO₂ to HfO₂, which should shift nothing, yet its vacuum step lies 0.26 ± 0.05 V from that of the stack with no layer, for an unknown cause. So the zero of these shifts is unsure by about that much, and those from the blank were mostly more negative than the measured ones.", "threshold_shift_of_all_cells_V": {"mean": -0.347, "standard_error": 0.082, "cells": 127, "mean_from_the_stack_with_no_layer": -0.082}, "r2SCAN": {"vacuum_step_hafnia_less_silica_eV": -1.102, "slab_gap_eV": 4.419, "highest_filled_state_shares": {"O": 0.96, "Si": 0.01, "Hf": 0.01, "Zr": 0.01, "P": 0.02}, "lowest_empty_state_shares": {"O": 0.4, "Si": 0.0, "Hf": 0.6, "Zr": 0.0, "P": 0.0}, "threshold_shift_V": 0.368, "largest_force_left_eV_per_angstrom": 0.379, "dopants": {"P": {"effective_coordination_number": 3.95, "oxygen_bond_angstrom": 1.541, "share_of_its_oxygens_on_Si": 0.12, "share_of_its_oxygens_on_Hf": 0.5}, "Zr": {"effective_coordination_number": 5.43, "oxygen_bond_angstrom": 2.076, "share_of_its_oxygens_on_Si": 0.22, "share_of_its_oxygens_on_Hf": 0.52}}, "Si_O_Si_bridges": 44, "oxygens_on_one_Si": 7, "O_O_bonds": 0}, "structure_from_the_learned_potentials": {"cell_angstrom": [10.5, 10.5, 30.0], "elements": "O O Si O O O O O O O Si O O O Si Si O O Si Si O O Si Si O O Si O Si Si O Si Si Si Si Si O Si Si O Si O Si O O O O O Si O O O O O O Si O O O O O O O Si O O Si O O O O O O Hf Hf Hf O O O Hf O O O O O Hf O O O Hf Hf Hf O O O Hf O O O O O Hf O O O O O O O Hf O O O O Hf O Hf O O Hf Hf O O O Hf O O O O O Hf O Hf Hf Hf Hf O Hf O O O Hf O Hf Zr O O O Zr P O O O O Zr O O O O O O O O O P O P Zr P O", "tags": "10100010110100101111011010000011100011111111101011110000100000100001011122112221211122111112122221211212212122121111121221112222222111121112222111111111111111111111111111", "positions_angstrom": [[8.435, 8.662, 10.258], [10.096, 2.97, 6.281], [0.976, 9.85, 11.571], [10.276, 7.886, 8.404], [8.275, 9.634, 7.761], [0.673, 5.413, 7.522], [8.443, 5.277, 10.347], [6.567, 9.819, 5.616], [1.209, 6.24, 9.964], [0.649, 0.624, 12.575], [7.968, 6.648, 6.63], [7.537, 4.047, 12.538], [10.433, 0.871, 7.825], [6.603, 4.826, 8.622], [6.075, 4.757, 13.218], [10.237, 1.318, 6.271], [2.662, 2.608, 13.409], [6.184, 1.636, 12.245], [7.474, 2.466, 11.778], [2.292, 5.571, 10.992], [8.426, 7.992, 5.774], [3.773, 1.969, 11.28], [4.193, 2.221, 12.822], [3.906, 7.888, 8.18], [3.331, 6.746, 11.448], [9.047, 0.356, 5.646], [1.273, 0.52, 8.656], [5.052, 3.951, 6.8], [8.095, 9.594, 6.148], [8.754, 8.41, 8.712], [4.907, 3.688, 13.156], [3.745, 8.35, 11.294], [3.188, 2.669, 9.947], [2.573, 0.771, 6.116], [4.541, 2.48, 7.251], [5.128, 10.182, 6.281], [2.452, 9.253, 11.78], [10.055, 1.614, 13.296], [8.787, 8.479, 11.845], [8.57, 6.904, 12.306], [7.746, 5.683, 11.713], [4.976, 8.921, 12.165], [1.624, 3.829, 13.538], [2.936, 4.26, 10.235], [1.642, 4.952, 12.369], [2.347, 10.496, 7.552], [5.758, 9.214, 15.077], [4.578, 6.407, 8.031], [8.006, 4.11, 9.299], [8.85, 1.778, 12.22], [6.144, 5.845, 11.967], [7.499, 2.843, 10.189], [7.896, 7.128, 8.199], [5.435, 1.147, 6.963], [3.135, 2.264, 6.455], [9.962, 4.317, 7.243], [7.855, 9.428, 12.719], [4.354, 2.448, 8.858], [2.32, 7.533, 7.941], [6.473, 6.124, 6.273], [8.878, 5.3, 6.52], [1.109, 0.936, 5.436], [4.039, 8.508, 9.679], [0.96, 6.769, 8.416], [9.624, 3.639, 8.69], [4.681, 8.892, 7.166], [5.628, 5.337, 7.423], [1.88, 1.895, 9.361], [3.78, 10.468, 5.357], [10.373, 8.742, 11.979], [0.179, 3.099, 13.545], [0.852, 10.138, 9.953], [5.806, 5.657, 22.632], [7.061, 2.155, 24.214], [0.392, 5.533, 20.45], [6.06, 2.275, 20.45], [8.529, 5.659, 22.819], [5.807, 2.155, 22.632], [5.769, 0.406, 24.589], [3.46, 7.312, 18.94], [5.767, 7.412, 24.588], [1.915, 0.534, 20.656], [4.444, 2.194, 19.178], [10.238, 7.369, 21.016], [0.514, 3.907, 24.58], [9.645, 7.407, 23.107], [6.594, 5.453, 14.531], [2.341, 8.377, 20.192], [4.684, 3.937, 21.02], [3.367, 0.409, 19.245], [8.631, 7.577, 18.429], [7.063, 9.154, 24.214], [9.551, 9.128, 19.283], [3.281, 2.158, 22.828], [5.809, 9.152, 22.63], [9.644, 3.907, 23.106], [0.515, 0.406, 24.581], [4.682, 5.563, 19.023], [8.531, 9.156, 22.82], [7.16, 4.091, 20.208], [9.413, 5.766, 18.929], [4.393, 7.41, 23.118], [9.822, 0.538, 20.956], [8.21, 7.405, 24.637], [2.956, 3.907, 24.64], [4.755, 7.431, 20.957], [5.768, 3.909, 24.589], [1.936, 2.311, 18.713], [8.208, 3.907, 24.632], [1.806, 9.156, 24.214], [1.871, 3.776, 20.807], [0.514, 7.407, 24.581], [7.115, 4.942, 17.553], [7.054, 9.423, 18.675], [6.022, 5.704, 20.53], [0.064, 3.771, 17.719], [0.668, 2.149, 20.583], [0.557, 5.651, 22.624], [4.284, 5.236, 15.678], [1.807, 5.655, 24.212], [7.062, 5.657, 24.214], [7.4, 7.622, 16.833], [4.6, 0.309, 20.944], [7.43, 2.124, 18.865], [9.644, 0.408, 23.108], [3.279, 9.16, 22.828], [2.955, 0.408, 24.643], [3.279, 5.659, 22.826], [0.554, 2.155, 22.626], [8.21, 0.406, 24.635], [4.395, 0.408, 23.119], [7.204, 7.278, 19.985], [8.456, 3.816, 18.349], [0.671, 9.251, 20.52], [5.952, 9.161, 20.49], [4.395, 3.909, 23.117], [2.125, 5.848, 19.519], [5.772, 9.223, 17.041], [3.684, 2.806, 15.865], [0.556, 9.152, 22.626], [8.527, 2.156, 22.82], [1.808, 2.156, 24.212], [2.953, 7.407, 24.641], [3.28, 4.027, 19.406], [6.098, 10.14, 13.397], [1.988, 4.508, 15.002], [10.177, 1.611, 18.611], [1.189, 1.824, 16.392], [3.039, 0.88, 15.558], [8.245, 1.348, 15.744], [4.553, 9.233, 18.97], [10.401, 8.394, 17.036], [1.804, 9.72, 15.824], [7.044, 1.178, 14.826], [8.454, 0.369, 19.138], [2.287, 7.796, 17.375], [7.104, 0.424, 20.708], [1.538, 9.982, 18.286], [9.826, 3.782, 20.851], [4.304, 0.898, 13.822], [4.858, 7.49, 17.216], [8.236, 0.276, 16.857], [9.502, 1.093, 14.748], [2.717, 4.45, 17.423], [3.186, 4.252, 16.005], [8.417, 2.725, 16.408], [1.31, 8.952, 17.097], [6.083, 6.075, 16.378], [0.718, 2.397, 17.694], [4.181, 0.25, 17.004]]}, "structure_after_r2SCAN": {"cell_angstrom": [10.5, 10.5, 30.0], "elements": "O O Si O O O O O O O Si O O O Si Si O O Si Si O O Si Si O O Si O Si Si O Si Si Si Si Si O Si Si O Si O Si O O O O O Si O O O O O O Si O O O O O O O Si O O Si O O O O O O Hf Hf Hf O O O Hf O O O O O Hf O O O Hf Hf Hf O O O Hf O O O O O Hf O O O O O O O Hf O O O O Hf O Hf O O Hf Hf O O O Hf O O O O O Hf O Hf Hf Hf Hf O Hf O O O Hf O Hf Zr O O O Zr P O O O O Zr O O O O O O O O O P O P Zr P O", "tags": "10100010110100101111011010000011100011111111101011110000100000100001011122112221211122111112122221211212212122121111121221112222222111121112222111111111111111111111111111", "positions_angstrom": [[8.454, 8.61, 10.27], [10.096, 2.97, 6.281], [1.046, 9.751, 11.531], [10.276, 7.886, 8.404], [8.275, 9.634, 7.761], [0.673, 5.413, 7.522], [8.396, 5.224, 10.346], [6.567, 9.819, 5.616], [1.207, 6.229, 9.943], [0.81, 0.544, 12.527], [7.968, 6.648, 6.63], [7.66, 3.778, 12.414], [10.433, 0.871, 7.825], [6.603, 4.826, 8.622], [6.236, 4.332, 13.276], [10.237, 1.318, 6.271], [2.548, 2.705, 13.054], [6.462, 1.298, 11.936], [7.642, 2.251, 11.524], [2.27, 5.544, 10.963], [8.426, 7.992, 5.774], [3.805, 1.779, 11.144], [3.992, 2.121, 12.699], [3.906, 7.888, 8.18], [3.392, 6.65, 11.362], [9.047, 0.356, 5.646], [1.273, 0.52, 8.656], [5.052, 3.951, 6.8], [8.095, 9.594, 6.148], [8.754, 8.41, 8.712], [5.043, 3.332, 13.001], [3.785, 8.249, 11.243], [3.17, 2.619, 9.922], [2.573, 0.771, 6.116], [4.541, 2.48, 7.251], [5.128, 10.182, 6.281], [2.503, 9.126, 11.764], [10.127, 1.534, 13.068], [8.853, 8.352, 11.842], [8.645, 6.774, 12.299], [7.803, 5.523, 11.784], [5.061, 8.772, 12.049], [1.494, 3.852, 13.38], [2.9, 4.182, 10.302], [1.499, 5.065, 12.322], [2.347, 10.496, 7.552], [5.628, 9.291, 14.849], [4.578, 6.407, 8.031], [8.006, 4.097, 9.25], [9.088, 1.629, 11.829], [6.249, 5.634, 12.246], [7.518, 2.753, 9.991], [7.896, 7.128, 8.199], [5.435, 1.147, 6.963], [3.135, 2.264, 6.455], [9.962, 4.317, 7.243], [7.936, 9.275, 12.754], [4.354, 2.448, 8.858], [2.32, 7.533, 7.941], [6.473, 6.124, 6.273], [8.878, 5.3, 6.52], [1.109, 0.936, 5.436], [4.046, 8.512, 9.653], [0.96, 6.769, 8.416], [9.624, 3.639, 8.69], [4.681, 8.892, 7.166], [5.628, 5.337, 7.423], [1.838, 1.913, 9.327], [3.78, 10.468, 5.357], [10.433, 8.658, 11.938], [0.089, 3.067, 13.367], [0.92, 10.084, 9.928], [6.052, 5.26, 22.188], [7.307, 1.758, 23.77], [0.702, 5.159, 20.039], [6.252, 1.815, 20.05], [8.775, 5.263, 22.375], [6.053, 1.759, 22.188], [6.015, 0.01, 24.145], [3.659, 6.97, 18.512], [6.013, 7.015, 24.144], [2.098, 0.182, 20.288], [4.626, 1.791, 18.812], [10.64, 7.0, 20.613], [0.76, 3.511, 24.136], [9.891, 7.011, 22.663], [6.811, 4.735, 14.682], [2.708, 8.352, 19.61], [4.9, 3.606, 20.571], [3.548, -0.128, 18.931], [8.779, 7.123, 17.94], [7.309, 8.757, 23.77], [9.634, 8.628, 18.957], [3.527, 1.762, 22.384], [6.056, 8.756, 22.186], [9.89, 3.511, 22.662], [0.761, 0.01, 24.137], [4.997, 5.131, 18.425], [8.777, 8.76, 22.376], [7.406, 3.642, 20.023], [9.772, 5.473, 18.594], [4.639, 7.014, 22.674], [10.049, 0.113, 20.5], [8.457, 7.009, 24.193], [3.202, 3.511, 24.196], [4.953, 6.981, 20.481], [6.014, 3.513, 24.145], [2.11, 1.898, 18.26], [8.454, 3.511, 24.188], [2.052, 8.76, 23.77], [2.078, 3.372, 20.363], [0.76, 7.011, 24.137], [7.477, 4.868, 17.659], [7.319, 8.976, 18.196], [6.284, 5.28, 20.044], [0.299, 3.462, 17.361], [0.872, 1.748, 20.139], [0.803, 5.255, 22.18], [4.352, 4.85, 15.296], [2.053, 5.259, 23.768], [7.309, 5.261, 23.77], [7.34, 7.189, 16.403], [4.852, -0.084, 20.531], [7.642, 1.764, 18.559], [9.89, 0.012, 22.664], [3.525, 8.763, 22.384], [3.201, 0.012, 24.199], [3.526, 5.262, 22.382], [0.8, 1.759, 22.182], [8.456, 0.01, 24.191], [4.641, 0.012, 22.675], [7.438, 6.923, 19.672], [8.757, 3.483, 18.232], [0.832, 8.88, 20.055], [6.265, 8.691, 20.065], [4.642, 3.513, 22.673], [2.505, 5.548, 19.322], [5.94, 8.742, 16.66], [3.55, 2.482, 15.515], [0.802, 8.756, 22.182], [8.773, 1.76, 22.376], [2.054, 1.76, 23.768], [3.199, 7.011, 24.197], [3.521, 3.582, 19.013], [6.149, 10.097, 13.139], [1.924, 4.37, 14.873], [10.295, 1.326, 18.226], [1.196, 1.422, 15.992], [3.024, 0.44, 15.323], [8.278, 1.236, 15.481], [4.902, 8.807, 18.543], [10.354, 7.891, 16.61], [1.76, 9.263, 15.475], [7.03, 1.189, 14.622], [8.653, -0.045, 18.674], [2.237, 7.394, 17.108], [7.339, -0.038, 20.264], [1.33, 9.574, 17.902], [10.025, 3.396, 20.314], [4.188, 0.754, 13.558], [4.825, 7.107, 16.721], [8.332, 0.067, 16.489], [9.477, 0.977, 14.442], [2.859, 4.197, 17.157], [3.203, 3.961, 15.706], [8.528, 2.558, 16.218], [1.252, 8.519, 16.743], [6.087, 5.524, 16.385], [0.859, 2.055, 17.307], [4.021, -0.11, 16.84]]}, "run_times": ["melt and quench of 2 cells with the learned potential PET-MAD, 64 runs (170 atoms): 2,089 to 5,265 s each on 4 vCPUs (AMD EPYC, Intel Xeon).", "r²SCAN relaxation, 128 runs (170 atoms): 126 to 1,198 s each on 16 vCPUs (AMD EPYC, Intel Xeon).", "HSE06 single point, 4 runs (170 atoms): 763 to 935 s each on 16 vCPUs (Intel Xeon)."]}